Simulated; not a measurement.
{"reaction": "Si2H6 + H2O → SiH2(SiH3)(OH) + H2", "what": "Exchange of H in disilane with H2O, in the gas", "ligands": {"SiH3": "silyl", "OH": "hydroxo"}, "about": "Each species is calculated as one uncharged molecule in vacuum, in its lowest form found, whatever its form in a real solid, liquid or vapour. Molecules are chosen to fill series, and some have never been made.", "series": ["Exchange of H in SiH3Z with H2O, in the gas", "Exchange of H in SiH3(SiH3) with a co-reactant, in the gas"], "method": {"program": "Our DFT code, in Gaussian basis sets, with all electrons and scalar relativity (X2C).", "structures": "Shapes, conformers and spins were searched with the learned potential OrbMol-v2. The lowest few of each spin were then relaxed in PBE0-D3(BJ), which also gave the harmonic vibrations. That used x2c-TZVPPall on C and H, and the energies' basis on other atoms.", "energies": "Single points on those structures, each with a search for lower electronic states, in x2c-TZVPPall (quadruple zeta from K on) with added diffuse functions, and with no counterpoise correction. Open shells are unrestricted, and so is a singlet where that lowers it. Each species has the spin that is lowest in ωB97M-V, which is the main method. ωB97M(2) is a double hybrid.", "CCSD(T)": "On restricted Hartree–Fock orbitals, in x2c-TZVPPall, plus MP2's change on going to x2c-QZVPPall with added diffuse functions. Hf to Hg instead have cc-pwCVTZ-PP and cc-pwCVQZ-PP, with core potentials. The valence is correlated, with any shells just under it, and the rest is frozen. It isn't extrapolated to a complete basis.", "ωB97M-V in PySCF": "A repeat in a second code, PySCF, on the same structures, in def2-TZVPPD, which has core potentials beyond Kr and otherwise no relativity.", "thermal_terms": "An ideal gas at 1 bar, of rigid rotors with PBE0-D3(BJ)'s unscaled harmonic vibrations. The entropy of modes under about 100 cm⁻¹ is damped by Grimme's formula. Only one conformer counts, so entropies and free energies of floppy molecules are rough. All the methods share these terms, and the spin–orbit shift.", "charges_and_bond_orders": "Intrinsic charges and spin populations come from our DFT code's own form of intrinsic atomic orbitals, and bond orders are Wiberg–Mayer indices in similar orbitals.", "spin_orbit_coupling": "Only degenerate radicals' first-order lowering is counted, from their PBE0 orbitals, or for a free atom from our DFT code's built-in PBE atom."}, "check_against_measurements": "On 30 measured exchange enthalpies (nearly all the mean, per ligand, of replacing all of a centre's halides, methyls or hydrides with HF or water), ωB97M-V is off by a mean of 5 kJ/mol (11%), and passes the marks that were set beforehand. Its changes between like molecules are 19% off, and 58 of the 58 clear ones have the right sign. The other methods' mean errors are PBE0-D3(BJ) 15% on 32, r²SCAN-D4 10% on 32, ωB97M(2) 9.7%, CCSD(T) 7.6%. Cases that the two ωB97M functionals were probably fitted to don't count for those.", "check_of_the_search": "Of 139 random reactions that were searched again, with 2.5 times the effort and other random starts, 0 of 263 species and 2 of 32 saddles came out over 4 kJ/mol lower. The largest fall in a barrier was 41 kJ/mol (13%). The reaction enthalpies moved by a mean of 0.1 kJ/mol (0.04%). That leaves out 1 whose repeat hadn't ended.", "products_less_reactants": {"enthalpy_at_298_K_kJ_per_mol": {"ωB97M-V": -62.9, "PBE0-D3(BJ)": -55.1, "r²SCAN-D4": -65.8, "ωB97M(2)": -62.3, "CCSD(T)": -63.7, "ωB97M-V in PySCF": -63.1}, "agreement": "The 6 values agree on its sign. They span 11 kJ/mol, or 17% of ωB97M-V's.", "its_parts_kJ_per_mol": {"ωB97M-V electronic energy": -52.2, "spin–orbit shift": 0.0, "PBE0-D3(BJ) zero-point energy": -12.6, "heating to 298 K": 1.9}, "PBE0-D3(BJ)_entropy_at_298_K_J_per_mol_K": -12, "ωB97M-V_Gibbs_energy_at_1_bar_kJ_per_mol": {"298 K": -59, "500 K": -57, "700 K": -56}, "D3(BJ)_dispersion's_part_of_PBE0's_value_kJ_per_mol": -1.8}, "barrier": {"path": "One step, in the reactant's spin, in which one molecule of the co-reactant binds to the centre, and passes a hydrogen to the leaving ligand's donor atom. No other mechanism was searched, and one may be faster. Any complex of the two reactants isn't calculated here. Where a Lewis acid meets a base such as NH3 or H2O, the barrier from their complex can be higher by 100 kJ/mol or more.", "search": "It's the lowest found in 16 tries with the learned potential OrbMol-v2, refined in PBE0-D3(BJ). It was followed downhill to both sides in PBE0-D3(BJ) too.", "check_against_measurements": "This kind of step is unchecked, as the check had no such case. A check on 9 measured activation energies (of β-hydride elimination from alkyls of B, Al and Ga, and of the decay of SiH4, Si2H6 and GeH4) missed its marks, as only 5 gave a saddle in PBE0. With ωB97M-V added for such saddles, 9 of the same cases give one, and ωB97M-V is off by a mean of 10 kJ/mol (6.3%), and most on Si2H6, whose saddle lies under its products. Its changes between like molecules are 83% off, and too few are clear for a verdict.", "from_the_separate_reactants_to_the_saddle_without_tunnelling": {"enthalpy_at_298_K_kJ_per_mol": {"ωB97M-V": 149.6, "PBE0-D3(BJ)": 140.3, "r²SCAN-D4": 134.9, "ωB97M(2)": 157.2, "CCSD(T)": 160.6, "ωB97M-V in PySCF": 149.6}, "agreement": "The 6 values agree on its sign. They span 26 kJ/mol, or 17% of ωB97M-V's.", "its_parts_kJ_per_mol": {"ωB97M-V electronic energy": 157.9, "spin–orbit shift": 0.0, "PBE0-D3(BJ) zero-point energy": -2.5, "heating to 298 K": -5.8}, "PBE0-D3(BJ)_entropy_at_298_K_J_per_mol_K": -130, "ωB97M-V_Gibbs_energy_at_1_bar_kJ_per_mol": {"298 K": 188, "500 K": 216, "700 K": 243}, "D3(BJ)_dispersion's_part_of_PBE0's_value_kJ_per_mol": -6.0}, "saddle_in_PBE0-D3(BJ)": {"imaginary_wavenumber_cm⁻¹": 1184, "breaking": [{"bond": "O–H", "length_Å": 1.114, "order": 0.49}, {"bond": "Si–H", "length_Å": 1.779, "order": 0.42}], "forming": [{"bond": "H–H", "length_Å": 1.162, "order": 0.27}, {"bond": "Si–O", "length_Å": 1.872, "order": 0.45}], "moving_hydrogen's_intrinsic_charge_e": 0.33, "centre's_intrinsic_charge_e": 0.56, "atoms_Å": "Si 0.000 0.000 0.000; H 0.819 -0.701 -1.023; H -0.908 0.764 -1.325; H 0.234 -0.828 1.241; Si 0.728 2.143 0.568; H 1.125 2.885 -0.658; H 1.866 2.129 1.527; H -0.406 2.866 1.206; O -1.805 -0.490 0.079; H -1.734 0.080 -0.875; H -2.020 -1.430 0.055"}}, "rates": {"method": "Transition-state theory for this one path, with no tunnelling or recrossing, for a free precursor molecule in 100 Pa of the co-reactant. It's capped where the step or its reverse would outrun the collisions of hard spheres 5 Å across. Where the two bind by over about 90 kJ/mol, most of the precursor can be held as their complex, and reacts more slowly than this. It's the forward rate alone, in the high-pressure limit, so a small molecule at a reactor's pressure can be far slower, and a surface far faster. The rates aren't checked against measurements, and an error of 10 kJ/mol changes one 8-fold at 300 °C. The methods share their entropies, whose error can be tenfold too, and isn't in the spread.", "200 °C": {"log10_of_the_rate_per_s": {"ωB97M-V": -13.4, "PBE0-D3(BJ)": -12.4, "r²SCAN-D4": -11.8, "ωB97M(2)": -14.2, "CCSD(T)": -14.6}, "spread_across_methods_in_powers_of_ten": 2.8, "in_ωB97M-V": {"set_by": "the saddle", "ΔH_kJ_per_mol": 149, "log10_of_the_prefactor_of_exp(−ΔH/RT)_per_s": 3.1}}, "300 °C": {"log10_of_the_rate_per_s": {"ωB97M-V": -10.5, "PBE0-D3(BJ)": -9.6, "r²SCAN-D4": -9.1, "ωB97M(2)": -11.2, "CCSD(T)": -11.5}, "spread_across_methods_in_powers_of_ten": 2.3, "in_ωB97M-V": {"set_by": "the saddle", "ΔH_kJ_per_mol": 150, "log10_of_the_prefactor_of_exp(−ΔH/RT)_per_s": 3.2}}, "400 °C": {"log10_of_the_rate_per_s": {"ωB97M-V": -8.4, "PBE0-D3(BJ)": -7.7, "r²SCAN-D4": -7.3, "ωB97M(2)": -9.0, "CCSD(T)": -9.3}, "spread_across_methods_in_powers_of_ten": 2.0, "in_ωB97M-V": {"set_by": "the saddle", "ΔH_kJ_per_mol": 150, "log10_of_the_prefactor_of_exp(−ΔH/RT)_per_s": 3.3}}}, "species": [{"species": "Si2H6", "name": "disilane", "formula": "H6Si2", "spin": "singlet", "starts_relaxed": {"by the learned potential": 16, "by DFT, until clearly higher": 4}, "in_PBE0-D3(BJ)": {"bonds_to_the_centre": [{"ligand": "H", "count": 3, "distances_Å": {"Si–H": 1.487}, "bond_order": 0.97, "relaxed_force_constant_N_per_m": 280, "ligand's_intrinsic_charge_e": -0.1}, {"ligand": "SiH3", "count": 1, "distances_Å": {"Si–Si": 2.338}, "bond_order": 1.01, "relaxed_force_constant_N_per_m": 170, "ligand's_intrinsic_charge_e": 0.0}], "angles_degrees": {"H–Si–H": [109], "H–Si–Si": [110]}, "centre's_charge_e": {"intrinsic": 0.3}, "dipole_moment_D": 0.0, "highest_filled_level_eV": -8.38, "orbital_gap_eV": 8.18, "zero_point_energy_kJ_per_mol": 127.6, "entropy_at_298_K_J_per_mol_K": 274, "strongest_harmonic_infrared_bands_[cm⁻¹,km/mol]": [[362, 36], [834, 469], [945, 149], [2204, 104], [2224, 351]], "atoms_Å": "Si 0.000 0.000 0.000; H 0.661 -0.787 -1.074; H -1.338 0.432 -0.483; H -0.184 -0.876 1.187; Si 1.300 1.860 0.560; H 1.485 2.737 -0.627; H 2.638 1.428 1.043; H 0.639 2.648 1.634"}}, {"species": "H2O", "name": "water", "formula": "H2O", "smiles": "O", "spin": "singlet"}, {"species": "SiH2(SiH3)(OH)", "name": "hydroxy(silyl)silane", "formula": "H6OSi2", "spin": "singlet", "starts_relaxed": {"by the learned potential": 24, "by DFT, until clearly higher": 2}, "in_PBE0-D3(BJ)": {"bonds_to_the_centre": [{"ligand": "H", "count": 2, "distances_Å": {"Si–H": 1.492}, "bond_order": 0.91, "relaxed_force_constant_N_per_m": 271, "ligand's_intrinsic_charge_e": -0.15}, {"ligand": "SiH3", "count": 1, "distances_Å": {"Si–Si": 2.337}, "bond_order": 0.98, "relaxed_force_constant_N_per_m": 172, "ligand's_intrinsic_charge_e": -0.02}, {"ligand": "OH", "count": 1, "distances_Å": {"Si–O": 1.655}, "bond_order": 0.8, "relaxed_force_constant_N_per_m": 444, "ligand's_intrinsic_charge_e": -0.46}], "angles_degrees": {"H–Si–H": [107], "H–Si–O": [111], "H–Si–Si": [111], "O–Si–Si": [107]}, "centre's_charge_e": {"intrinsic": 0.77}, "dipole_moment_D": 1.25, "highest_filled_level_eV": -8.17, "orbital_gap_eV": 7.47, "zero_point_energy_kJ_per_mol": 145.3, "entropy_at_298_K_J_per_mol_K": 320, "strongest_harmonic_infrared_bands_[cm⁻¹,km/mol]": [[780, 304], [860, 250], [2179, 225], [2220, 200], [3931, 98]], "atoms_Å": "Si 0.000 0.000 0.000; H -1.279 -0.347 0.685; H 0.990 0.310 1.072; Si -0.296 1.847 -1.402; H 0.984 2.221 -2.058; H -1.310 1.557 -2.449; H -0.768 2.998 -0.587; O 0.524 -1.248 -0.951; H 0.696 -2.090 -0.531"}}, {"species": "H2", "name": "hydrogen", "formula": "H2", "smiles": "[H][H]", "spin": "singlet"}], "run_times": ["search over shapes, conformers and spins, with the learned potential OrbMol-v2, 4 runs (2 to 9 atoms): 10 to 20 s each on 4 vCPUs (AMD EPYC).", "PBE0-D3(BJ) relaxations and vibrations, in our DFT code, 4 runs (2 to 9 atoms): 3 to 24 s each on 4 vCPUs (AMD EPYC).", "single points in four functionals, with PBE0's charges and bond orders, in our DFT code, 5 runs (2 to 11 atoms): 10 to 35 s each on 4 vCPUs (AMD EPYC).", "CCSD(T) in a triple-zeta basis, and MP2 in a quadruple-zeta one, in our DFT code, 3 runs (8 to 11 atoms): 8 to 13 s each on 8 vCPUs (AMD EPYC).", "CCSD(T) in a triple-zeta basis, and MP2 in a quadruple-zeta one, in our DFT code, 2 runs (2 to 3 atoms): 3 s each on 4 vCPUs (AMD EPYC).", "search for the saddle point, with the learned potential OrbMol-v2 (11 atoms): 78 s on 4 vCPUs (AMD EPYC).", "PBE0-D3(BJ) saddle search and vibrations, in our DFT code (11 atoms): 73 s on 4 vCPUs (AMD EPYC)."]}